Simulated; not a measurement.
{"formula": "Ba2PbSbAs", "space_group": "P2_1/m", "property": "orbital make-up of the electronic states", "method": {"name": "r²SCAN+rVV10, with Löwdin's projections of the states", "program": "our DFT code", "known_error": "In our tests on 61 crystals, our DFT code and VASP agreed within 0.05 eV on a centre and 1 point on a share nine times in ten, but another choice of orbitals often changes a share by 10 to 60% of itself, and typically moves a centre by 0.1 eV, or by 0.3 for an early metal's d and 0.7 for a metal's p."}, "notes": ["Our DFT code projects the states on free atoms' orbitals, made orthogonal by Löwdin's method, and our own script averages over energy, so counts and shares are approximate.", "A shell's centre is the mean energy of the middle 80% of its filled states, over all its element's atoms, and its marks are the means around their 10% and 90% points. Its count includes its share of the bonds, so a formally empty shell has one too.", "Energies are from the valence-band top, and states are counted down to −17 eV. A shell may have gaps between its marks, so its centre is a mean and needn't be a level. Weight in a distant band can pull a mark far out, and the centre too.", "The shares of the highest filled and the lowest empty state are means over any states that are degenerate with them. Those within 0.3 eV can differ, since a flatter band nearby can outweigh that state.", "The rest of the states lies in shells that aren't named, such as most elements' outer s, or in no orbital, as between the atoms. Most metals' empty p shells aren't projected on, so their neighbours' counts and shares take in part of that weight.", "The empty d shell of Ba is projected on for the shares, and not for the counts.", "The d shell of Ba is wide enough to take in part of the neighbours' states, so its weight in the filled states can be too high.", "These states are calculated without spin–orbit coupling, which would split Ba 5p, Pb 6p and Sb 5p, and could mix or swap the make-up of the band edges.", "The remaining notes are on the crystal's structure and ground state.", "Without spin–orbit coupling, the gap in r²SCAN+rVV10 of a compound of Pb, Bi or Po can be far wider than the real one, as it is in PbTe and Bi₂Te₃."], "structure": {"cell": {"a": 7.388, "b": 4.708, "c": 11.663, "beta": 106.28}, "sites": [["Ba", "2e", 0.1755, 0.25, 0.3787], ["Ba", "2e", 0.7745, 0.25, 0.0214], ["Pb", "2e", 0.335, 0.25, 0.7726], ["Sb", "2e", 0.682, 0.25, 0.3867], ["As", "2e", 0.9783, 0.25, 0.8209]], "relaxed_in": "r²SCAN+rVV10", "starting_structure": "a calculated one from the Alexandria database"}, "values": {"filled_shells": {"Ba 5p": {"electrons_per_atom": 6.0, "centre_eV": -13.6, "lower_mark_eV": -14.0, "upper_mark_eV": -13.1}, "Pb 6s": {"electrons_per_atom": 1.7, "centre_eV": -8.59, "lower_mark_eV": -10.5, "upper_mark_eV": -5.3}, "Pb 6p": {"electrons_per_atom": 2.6, "centre_eV": null, "lower_mark_eV": null, "upper_mark_eV": -1.2}, "Sb 5s": {"electrons_per_atom": 1.7, "centre_eV": -8.6, "lower_mark_eV": -10.4, "upper_mark_eV": -6.2}, "Sb 5p": {"electrons_per_atom": 4.0, "centre_eV": -1.72, "lower_mark_eV": -4.2, "upper_mark_eV": -0.6}, "As 4s": {"electrons_per_atom": 1.8, "centre_eV": -9.53, "lower_mark_eV": -11.5, "upper_mark_eV": -7.8}, "As 4p": {"electrons_per_atom": 4.6, "centre_eV": -1.44, "lower_mark_eV": -3.5, "upper_mark_eV": -0.8}}, "shares_within_0.3_eV_of_the_valence_band_top_percent": {"Sb 5p": 48, "As 4p": 23, "Ba 5d": 13, "Pb 6p": 7, "Pb 6s": 4, "the rest": 4}, "shares_within_0.3_eV_of_the_conduction_band_bottom_percent": {"Pb 6p": 28, "Sb 5p": 17, "Pb 6s": 12, "Ba 5d": 9, "Sb 5s": 7, "As 4p": 6, "the rest": 22}, "shares_of_the_highest_filled_state_percent": {"Sb 5p": 52, "As 4p": 25, "Ba 5d": 7, "Pb 6p": 6, "Pb 6s": 4, "the rest": 5}, "shares_of_the_lowest_empty_state_percent": {"Pb 6p": 31, "Pb 6s": 12, "Sb 5p": 11, "Sb 5s": 8, "Ba 5d": 7, "As 4p": 5, "the rest": 25}}, "ground_state": {"method": "r²SCAN+rVV10", "program": "our DFT code", "energy_above_hull_meV_per_atom": 70, "magnetic_order": "none"}, "notes_on_the_results": {"notes": ["Part of Pb 6p lies far down, among the s bands, which pull its lower mark down to −8.2 eV, and can pull its centre too, which comes out at −2.68 eV, so neither is given as a value.", "The highest energy at which Ba 5p holds most of the states is −13.29 eV, and the next band begins 2.45 eV above that."]}, "run_times": {"this_property": ["Our DFT code, r²SCAN+rVV10 single point with density of states, 2 runs (10 atoms, 72 k-points, 480-point k-mesh for the density of states): 58 to 68 s each on 16 vCPUs (Intel Xeon).", "Of these, the runs added for the analysis of the shells (methods run: r²SCAN+rVV10) used 15 vCPU-minutes.", "Of these, the runs added for the analysis of the band edges (methods run: r²SCAN+rVV10) used 18 vCPU-minutes.", "A calculation may also rest on runs that weren't added for it."]}}